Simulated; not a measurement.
{"reaction": "ReCl6 → ReCl5 + Cl", "what": "Loss of Cl from rhenium hexachloride as a radical, in the gas", "about": "Each species is calculated as one uncharged molecule in vacuum, in its lowest form found, whatever its form in a real solid, liquid or vapour. Molecules are chosen to fill series, and some have never been made.", "series": ["Loss of Cl from MCl6 as a radical, in the gas", "Loss of X from ReX6 as a radical, in the gas", "Loss of Cl from ReClₙ as a radical, in the gas"], "method": {"program": "The DFT code, in Gaussian basis sets, with all electrons and scalar relativity (X2C).", "structures": "Shapes, conformers and spins were searched with the learned potential OrbMol-v2. The lowest few of each spin were then relaxed in PBE0-D3(BJ), which also gave the harmonic vibrations. That used x2c-TZVPPall on C and H, and the energies' basis on other atoms.", "energies": "Single points on those structures, each with a search for lower electronic states, in x2c-TZVPPall (quadruple zeta from K on) with added diffuse functions, and with no counterpoise correction. Open shells are unrestricted, and so is a singlet where that lowers it. Each species has the spin that is lowest in ωB97M-V, which is the main method. ωB97M(2) is a double hybrid. Its second-order term can fail badly for a partly filled d shell, above all in the first row.", "CCSD(T)": "On restricted Hartree–Fock orbitals, in x2c-TZVPPall, plus MP2's change on going to x2c-QZVPPall with added diffuse functions. Hf to Hg instead have cc-pwCVTZ-PP and cc-pwCVQZ-PP, with core potentials. The valence is correlated, with any shells just under it, and the rest is frozen. It isn't extrapolated to a complete basis. Where CCSD(T)'s reference wasn't Hartree–Fock's lowest determinant, both runs of MP2 kept that reference, by maximum overlap. ", "thermal_terms": "An ideal gas at 1 bar, of rigid rotors with PBE0-D3(BJ)'s unscaled harmonic vibrations. The entropy of modes under about 100 cm⁻¹ is damped by Grimme's formula. Only one conformer counts, so entropies and free energies of floppy molecules are rough. All the methods share these terms, and the spin–orbit shift.", "charges_and_bond_orders": "Intrinsic charges and spin populations come from the DFT code's own form of intrinsic atomic orbitals, and bond orders are Wiberg–Mayer indices in similar orbitals.", "spin_orbit_coupling": "Its shift is that of self-consistent two-component PBE0, in a triple-zeta basis with spin–orbit core potentials on heavy atoms. A light degenerate radical has its first-order lowering instead, and a free F, Cl or Br atom has its hydride's shift plus that lowering (an atom's from the DFT code's built-in PBE atom)."}, "check_against_measurements": "On 30 measured transition metals' bond enthalpies (nearly all to F, Cl or methyl, and none of them to Zr or Hf), ωB97M-V is off by a mean of 18 kJ/mol (4.8%), and passes the marks that were set beforehand. Its changes between like molecules are 23% off, and 47 of the 49 clear ones have the right sign. The other methods' mean errors are PBE0-D3(BJ) 3.7%, r²SCAN-D4 6.2%, ωB97M(2) 5.3%, CCSD(T) 3.8% on 25. CCSD(T)'s leaves out 1 case with a free Cu atom or opposed spins, withheld by a rule made after this check showed that such values can be far off.", "check_of_the_search": "Of 139 random reactions that were searched again, with 2.5 times the effort and other random starts, 0 of 263 species and 2 of 32 saddles came out over 4 kJ/mol lower. The largest fall in a barrier was 41 kJ/mol (13%). The reaction enthalpies moved by a mean of 0.1 kJ/mol (0.04%). That leaves out 1 whose repeat hadn't ended.", "doubts": ["Some of these results are doubtful; see the notes after them."], "products_less_reactants": {"enthalpy_at_298_K_kJ_per_mol": {"ωB97M-V": 94.2, "PBE0-D3(BJ)": 129.5, "r²SCAN-D4": 168.2, "ωB97M(2)": 124.3, "CCSD(T)": 109.7}, "agreement": "The 5 values agree on its sign. They span 74 kJ/mol, or 78% of ωB97M-V's.", "its_parts_kJ_per_mol": {"ωB97M-V electronic energy": 93.5, "spin–orbit shift": 2.0, "PBE0-D3(BJ) zero-point energy": -2.9, "heating to 298 K": 1.6}, "PBE0-D3(BJ)_entropy_at_298_K_J_per_mol_K": 143, "ωB97M-V_Gibbs_energy_at_1_bar_kJ_per_mol": {"298 K": 52, "500 K": 23, "700 K": -6}, "D3(BJ)_dispersion's_part_of_PBE0's_value_kJ_per_mol": 8.5}, "the_broken_bond_in_PBE0-D3(BJ)": {"ligand": "Cl", "distances_Å": {"Re–Cl": 2.269}, "bond_order": 0.88, "relaxed_force_constant_N_per_m": 191, "ligand's_intrinsic_charge_e": -0.22, "ligand's_Bader_charge_e": -0.37, "electronic_energy_to_part_the_unrelaxed_fragments_kJ_per_mol": 219, "their_relaxation_afterwards_kJ_per_mol": {"the rest": -90, "the ligand": 0}}, "ceilings_on_the_rate": {"method": "A rough ceiling, as no path was searched: the equilibrium constant, times the rate at which the two products would rejoin if every collision of hard spheres 5 Å across did so, and at most kT/h. A barrier to rejoining, a change of spin or the need to line up makes the real rate lower, perhaps by powers of ten. It's the forward rate alone, in the high-pressure limit, so a small molecule at a reactor's pressure can be far slower, and a surface far faster. The rates aren't checked against measurements, and an error of 10 kJ/mol changes one 8-fold at 300 °C. The methods share their entropies, whose error can be tenfold too, and isn't in the spread.", "200 °C": {"log10_of_the_rate_per_s": {"ωB97M-V": 6.9, "PBE0-D3(BJ)": 3.0, "r²SCAN-D4": -1.3, "ωB97M(2)": 3.6, "CCSD(T)": 5.2}, "spread_across_methods_in_powers_of_ten": 8.2, "in_ωB97M-V": {"set_by": "the products' parting", "ΔH_kJ_per_mol": 94, "log10_of_the_prefactor_of_exp(−ΔH/RT)_per_s": 17.3}}, "300 °C": {"log10_of_the_rate_per_s": {"ωB97M-V": 8.7, "PBE0-D3(BJ)": 5.5, "r²SCAN-D4": 2.0, "ωB97M(2)": 6.0, "CCSD(T)": 7.3}, "spread_across_methods_in_powers_of_ten": 6.7, "in_ωB97M-V": {"set_by": "the products' parting", "ΔH_kJ_per_mol": 94, "log10_of_the_prefactor_of_exp(−ΔH/RT)_per_s": 17.2}}, "400 °C": {"log10_of_the_rate_per_s": {"ωB97M-V": 9.9, "PBE0-D3(BJ)": 7.2, "r²SCAN-D4": 4.2, "ωB97M(2)": 7.6, "CCSD(T)": 8.7}, "spread_across_methods_in_powers_of_ten": 5.7, "in_ωB97M-V": {"set_by": "the products' parting", "ΔH_kJ_per_mol": 93, "log10_of_the_prefactor_of_exp(−ΔH/RT)_per_s": 17.2}}}, "species": [{"species": "ReCl6", "name": "rhenium hexachloride", "formula": "Cl6Re", "spin": "doublet", "⟨S²⟩_in_ωB97M-V": 0.758, "starts_relaxed": {"by the learned potential": 16, "by DFT, until clearly higher": 5}, "in_PBE0-D3(BJ)": {"bonds_to_the_centre": [{"ligand": "Cl", "count": 6, "distances_Å": {"Re–Cl": 2.269}, "bond_order": 0.88, "relaxed_force_constant_N_per_m": 191, "ligand's_intrinsic_charge_e": -0.22}], "angles_degrees": {"Cl–Re–Cl": [90, 180]}, "centre's_charge_e": {"intrinsic": 1.32, "Bader": 2.24}, "centre's_intrinsic_spin_population": 0.78, "dipole_moment_D": 0.0, "highest_filled_level_eV": -8.2, "orbital_gap_eV": 2.1, "zero_point_energy_kJ_per_mol": 20.7, "entropy_at_298_K_J_per_mol_K": 428, "strongest_harmonic_infrared_bands_[cm⁻¹,km/mol]": [[100, 3], [173, 52], [375, 432]], "atoms_Å": "Re 0.000 0.000 0.000; Cl -1.548 -1.591 -0.467; Cl 1.519 -1.083 -1.291; Cl 1.548 1.591 0.469; Cl -1.519 1.083 1.291; Cl 0.681 -1.207 1.797; Cl -0.681 1.207 -1.796"}}, {"species": "ReCl5", "name": "rhenium pentachloride", "formula": "Cl5Re", "spin": "triplet", "⟨S²⟩_in_ωB97M-V": 2.014, "spins_tried": ["singlet", "triplet"], "electronic_energies_of_other_low_spins_over_this_one_kJ_per_mol": {"broken-symmetry singlet (a mixture of spins, with ⟨S²⟩ = 1.00 in ωB97M-V)": {"ωB97M-V": 30.5, "PBE0-D3(BJ)": 28.9, "r²SCAN-D4": 27.1, "ωB97M(2)": 27.6}}, "starts_relaxed": {"by the learned potential": 34, "by DFT, until clearly higher": 11}, "in_PBE0-D3(BJ)": {"bonds_to_the_centre": [{"ligand": "Cl", "count": 2, "distances_Å": {"Re–Cl": 2.298}, "bond_order": 0.79, "relaxed_force_constant_N_per_m": 221, "ligand's_intrinsic_charge_e": -0.36}, {"ligand": "Cl", "count": 3, "distances_Å": {"Re–Cl": 2.199}, "bond_order": 1.02, "relaxed_force_constant_N_per_m": 303, "ligand's_intrinsic_charge_e": -0.17}], "angles_degrees": {"Cl–Re–Cl": [90, 120, 180]}, "centre's_charge_e": {"intrinsic": 1.23, "Bader": 1.98}, "centre's_intrinsic_spin_population": 1.57, "dipole_moment_D": 0.0, "highest_filled_level_eV": -7.81, "orbital_gap_eV": 3.21, "zero_point_energy_kJ_per_mol": 17.8, "entropy_at_298_K_J_per_mol_K": 405, "strongest_harmonic_infrared_bands_[cm⁻¹,km/mol]": [[152, 2], [161, 6], [364, 142], [434, 123]], "atoms_Å": "Re 0.000 0.000 0.000; Cl 1.354 0.169 1.849; Cl -1.353 -0.168 -1.849; Cl -0.618 2.094 0.261; Cl -1.134 -1.610 0.977; Cl 1.751 -0.484 -1.238"}}, {"species": "Cl", "name": "chlorine atom", "formula": "Cl", "smiles": "[Cl]", "spin": "doublet", "⟨S²⟩_in_ωB97M-V": 0.752}], "notes_on_the_results": {"doubts": ["ReCl6 has a degenerate ground state, whose spin–orbit lowering (about 14 kJ/mol to first order) is treated only roughly, and may be missed in part or wholly. Every method shares that error.", "The DFT code warned of ReCl6 in CCSD(T) (reference not lowest), so that method's value is less sure."]}, "run_times": ["search over shapes, conformers and spins, with the learned potential OrbMol-v2, 2 runs (6 to 7 atoms): 19 to 26 s each on 4 vCPUs (AMD EPYC).", "PBE0-D3(BJ) relaxations and vibrations, in the DFT code (7 atoms): 3,517 s on 8 vCPUs (AMD EPYC).", "single points in four functionals, with PBE0's charges and bond orders, in the DFT code (7 atoms): 558 s on 8 vCPUs (AMD EPYC).", "PBE0-D3(BJ) relaxations and vibrations, in the DFT code, 2 runs (1 to 6 atoms): 5 to 13,997 s each on 4 vCPUs (AMD EPYC, Intel Xeon).", "single points in four functionals, with PBE0's charges and bond orders, in the DFT code, 3 runs (1 to 6 atoms): 7 to 872 s each on 4 vCPUs (AMD EPYC, Intel Xeon).", "PBE0 single points without and with spin–orbit coupling, in the DFT code, 3 runs (2 to 7 atoms): 3 to 508 s each on 4 vCPUs (AMD EPYC).", "CCSD(T) in a triple-zeta basis, and MP2 in a quadruple-zeta one, in the DFT code, in which at least one calculation stopped for want of memory, 2 runs (7 atoms): 1,170 to 1,324 s each on 16 vCPUs (AMD EPYC, Intel Xeon).", "CCSD(T) in a triple-zeta basis, and MP2 in a quadruple-zeta one, in the DFT code, 2 runs (7 atoms): 4,201 to 5,276 s each on 32 vCPUs (AMD EPYC).", "CCSD(T) in a triple-zeta basis, and MP2 in a quadruple-zeta one, in the DFT code (6 atoms): 882 s on 16 vCPUs (AMD EPYC).", "CCSD(T) in a triple-zeta basis, and MP2 in a quadruple-zeta one, in the DFT code (1 atoms): 4 s on 4 vCPUs (AMD EPYC).", "PBE0-D3(BJ) single points of the two unrelaxed fragments, in the DFT code (6 atoms): 76 s on 4 vCPUs (AMD EPYC)."]}